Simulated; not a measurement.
{"formula": "TlLaSnBr6", "space_group": "P-31c", "property": "spin–orbit splittings at the band edges", "method": {"name": "r²SCAN with spin–orbit coupling", "program": "dft", "known_error": "In our tests on 11 semiconductors with no atom heavier than tellurium, r²SCAN's split-off energies were typically 5% under the measured ones (in Carrier and Wei, arXiv:cond-mat/0403409), while its gaps are usually too narrow, and its spin splittings have had only one test against measurement (Sakano et al., arXiv:1205.3005)."}, "notes": ["The bands, and so the gap, were made self-consistent with spin–orbit coupling, with no atom moved.", "The crystal has an inversion, which with time reversal keeps every level twofold, so no band's spins are split.", "Coordinates of k are in the reciprocal axes of the conventional cell.", "The remaining notes are on the crystal's structure and ground state.", "Without spin–orbit coupling, the gap in r²SCAN+rVV10 of a halide of Tl or Pb is typically about 10% too narrow.", "With spin–orbit coupling a gap in r²SCAN+rVV10 is usually too narrow, so it needn't be nearer the real one than the gap without."], "values": {"r²SCAN_gap_without_the_coupling_eV": 3.11, "r²SCAN_gap_with_the_coupling_eV": 2.98, "valence_top_at": "Γ", "conduction_bottom_at": "near k = (0.33, 0.33, 0.17)", "valence_spin_splitting_meV": 0, "valence_spin_splitting_coefficient_α_eV_Å": 0, "conduction_spin_splitting_meV": 0, "conduction_spin_splitting_coefficient_α_eV_Å": 0}, "structure": {"cell": {"a": 7.663, "c": 13.475}, "sites": [["Tl", "2b", 0, 0, 0], ["La", "2c", "1/3", "2/3", 0.25], ["Sn", "2d", "2/3", "1/3", 0.25], ["Br", "12i", 0.0019, 0.3656, 0.1267]], "relaxed_in": "r²SCAN+rVV10", "starting_structure": "a calculated one from the Alexandria database"}, "ground_state": {"method": "r²SCAN+rVV10", "program": "dft", "energy_above_hull_meV_per_atom": 81, "magnetic_order": "none"}, "notes_on_the_results": {"notes": ["Without the coupling, neither edge is a threefold level that lies clear of the other bands, so no split-off energy is given."]}, "run_times": {"this_property": ["r²SCAN single point, 2 runs (18 atoms): 16 s (18 k-points) and 26 s (75 k-points) on 4 vCPUs (Intel Xeon).", "r²SCAN single point with band energies (18 atoms, 18 k-points, bands at 30 k-points): 16 s on 16 vCPUs (Intel Xeon).", "r²SCAN single point with band energies (18 atoms, 18 k-points, bands at 9 k-points): 23 s on 4 vCPUs (Intel Xeon).", "r²SCAN+SOC single point with band energies (18 atoms, 18 k-points, with a search for the band edges over many further k-points): 22 s on 16 vCPUs (Intel Xeon).", "Together these used 14 vCPU-minutes."]}}